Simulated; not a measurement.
{"formula": "Cu2OsCl6", "space_group": "R-3", "property": "magnetic ground state among collinear orders", "method": {"name": "r²SCAN+rVV10", "program": "dft", "known_error": "On oxides and halides that come out as metals without a U in our tests, it told rightly whether a magnet has a net moment or is an antiferromagnet in 25 of 44, and gave moments to 32 of 38 that have no magnetic order. Its competing phases and elements may have used any of our builds. Put on one zero, their energies agreed within 0.13 meV per atom in nine of ten, but about one magnetic run in fifty ended in another state."}, "notes": ["The moments are spins alone, and a site's is that within a sphere whose radius is about 0.4 of its atom's shortest bond. That holds only a third to three quarters of a 4d or 5d ion's spin.", "The values with spin–orbit coupling rest on a further run, with no atom moved and the spins started along c. All the others leave it out.", "r²SCAN binds monovalent Cu in halides too weakly against divalent Cu and the metal, by 0.3 to 0.5 eV for each Cu atom in our tests against measurement. So it makes the real CuCl, CuBr and CuI unstable, and halides with less Cu too stable.", "Without a U, r²SCAN+rVV10 can turn an insulating oxide or halide with moments into a metal.", "The magnetic orders were compared without spin–orbit coupling, which is strong on Os, and can change which is lowest.", "r²SCAN+rVV10 can give a metal moments that are too large, or that the real one lacks, and can choose the wrong order."], "caution": "Some of these results are doubtful; see the notes after them.", "structure": {"cell": {"a": 6.15, "c": 17.067}, "sites": [["Cu", "6c", 0, 0, 0.255], ["Os", "3a", 0, 0, 0], ["Cl", "18f", -0.0192, 0.2993, 0.9197]], "relaxed_in": "r²SCAN+rVV10", "starting_structure": "a calculated one, made by putting other elements into a structure from the Materials Project or the Crystallography Open Database and relaxing it with the learned potential PET-OMat"}, "values": {"magnetic_order": "antiferromagnetic", "kind_of_order_is_decided_in_this_method": true, "net_moment_μB_per_formula_unit": 0.0, "site_moments_μB": {"Cu": [0.04, -0.04], "Os": [0.94, -0.94], "Cl": [0.04, -0.04]}, "with_spin_orbit": {"sizes_of_spin_moments_μB": {"Os": 0.83}}, "without_it_on_the_same_k_points": {"sizes_of_spin_moments_μB": {"Os": 0.94}}, "list_of_orders": [{"order": "the ground state's order (spins opposed in 2/3 of the Os–Os pairs at 6.15 Å and 1/3 at 6.69 Å)", "energy_meV_per_magnetic_atom": -7.1}, {"order": "spins opposed in 2/3 of the Os–Os pairs at 6.15 Å and 2/3 at 6.69 Å", "energy_meV_per_magnetic_atom": -6.7}, {"order": "parallel spins", "energy_meV_per_magnetic_atom": 0}, {"order": "spins opposed in none of the Os–Os pairs at 6.15 Å and all at 6.69 Å", "energy_meV_per_magnetic_atom": 1.5}]}, "ground_state": {"method": "r²SCAN+rVV10", "program": "dft", "energy_above_hull_meV_per_atom": 49}, "notes_on_the_results": {"notes": ["By their coarse meshes of k-points, the list's energies can be several meV off.", "Spins are opposed in 2/3 of the Os–Os pairs at 6.15 Å and in 1/3 at 6.71 Å. The spins form alternating (101) layers, 5.1 Å apart.", "This is the lowest state found from 20 collinear starts. The list's distances and energies, per Os, are from rougher runs with fewer k-points, on the structure relaxed from parallel spins. With the two compared states relaxed and with the full k-points, this state lies 10.1 meV per Os below parallel spins. The list leaves out the state without moments, which lies at +198.", "In its magnetic order, a distortion strains the crystal by up to 0.6% and shifts atoms by up to 0.02 Å, which is averaged out in the structure that is given."]}}